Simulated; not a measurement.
{"formula": "C10H8CdClN3O2", "space_group": "P-1", "property": "Bader charges", "method": {"name": "r²SCAN+rVV10, with Bader's analysis of the density", "program": "our DFT code", "known_error": "In our tests on over 100 crystals, our DFT code's and VASP's mean charges of an element differed by 0.01 e in the median, and by about 0.3 e at most, in perchlorates, where our DFT code's match a calculation with all the electrons."}, "notes": ["Sites are numbered by element in the order of the structure's list, and are given only where an element's atoms differ by 0.05 e or more.", "A Bader charge is not an oxidation state: in a salt it's usually smaller, and in an alloy it also counts how the atoms share the space.", "Our own script averages the atoms' charges, and gives any maximum of the density on a bond between two like atoms of a non-metal or metalloid to those atoms.", "The remaining notes are on the crystal's structure and ground state.", "The gap in r²SCAN+rVV10 is typically 20 to 30% too narrow, by our tests."], "values": {"mean_charges_e": {"Cd": 1.28, "C": 0.4, "O": -1.26, "N": -0.98, "H": 0.11, "Cl": -0.67}, "charges_of_unlike_sites_e": {"C1": 0.55, "C2": 0.5, "C3": -0.01, "C4": -0.01, "C5": 1.74, "C6": -0.03, "C7": 0.54, "C8": 0.4, "C9": 0.35, "C10": -0.02, "N1": -0.77, "N2": -1.33, "N3": -0.85, "H1": 0.13, "H2": 0.11, "H3": 0.09, "H4": 0.11, "H5": 0.08, "H6": 0.17, "H7": 0.07, "H8": 0.09}, "mean_basin_volumes_Å3": {"Cd": 16.2, "C": 9.6, "O": 17.7, "N": 12.2, "H": 6.2, "Cl": 32.2}}, "structure": {"cell": {"a": 7.847, "b": 8.47, "c": 9.023, "alpha": 88.19, "beta": 75.82, "gamma": 70.32}, "sites": [["Cd", "2i", 0.0569, 0.303, 0.3754], ["C", "2i", 0.0629, 0.2761, 0.0224], ["C", "2i", 0.0916, 0.7772, 0.8968], ["C", "2i", 0.1116, 0.2773, 0.8635], ["C", "2i", 0.2139, 0.8344, 0.9524], ["C", "2i", 0.2431, 0.0111, 0.4802], ["C", "2i", 0.2633, 0.3249, 0.7933], ["C", "2i", 0.3024, 0.3692, 0.0404], ["C", "2i", 0.3309, 0.8672, 0.8231], ["C", "2i", 0.3527, 0.849, 0.5417], ["C", "2i", 0.362, 0.3708, 0.8827], ["O", "2i", 0.0968, 0.111, 0.5654], ["O", "2i", 0.3108, 0.0371, 0.344], ["N", "2i", 0.1328, 0.7751, 0.7437], ["N", "2i", 0.1569, 0.323, 0.1091], ["N", "2i", 0.2783, 0.829, 0.701], ["H", "2i", 0.0346, 0.2395, 0.7953], ["H", "2i", 0.2162, 0.8519, 0.0698], ["H", "2i", 0.3017, 0.3289, 0.6699], ["H", "2i", 0.3568, 0.7424, 0.4741], ["H", "2i", 0.3715, 0.4067, 0.1164], ["H", "2i", 0.4458, 0.9143, 0.8064], ["H", "2i", 0.4816, 0.4081, 0.831], ["H", "2i", 0.4956, 0.8457, 0.5284], ["Cl", "2i", 0.2373, 0.4932, 0.424]], "relaxed_in": "r²SCAN+rVV10", "starting_structure": "a measured one from the Crystallography Open Database"}, "ground_state": {"method": "r²SCAN+rVV10", "program": "our DFT code", "energy_above_hull_meV_per_atom": 212, "magnetic_order": "none"}, "notes_on_the_results": {"notes": ["The basins leave out 3% of the cell, where the density is under 0.001 electrons per bohr³."]}, "run_times": {"this_property": ["Our DFT code, r²SCAN+rVV10 single point with Bader charges (50 atoms, 80 k-points): 51 s on 16 vCPUs (AMD EPYC)."]}}